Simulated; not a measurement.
{"material": "Rh₃Se₈ on 4H-SiC(000-1)", "family": "contacts to silicon carbide", "design": {"semiconductor": "4H-SiC", "face": "(000-1)", "contact": "Rh3Se8"}, "name": "Rh₃Se₈ on 4H-SiC(000-1)", "semiconductor": "4H-SiC", "semiconductor_face": "(000-1)", "contact": "Rh3Se8", "contact_structure": "relaxed from COD 9008145", "contact_space_group": "R-3", "spin": "none, so any magnetic order is left out", "terminating_element": null, "segregated_element": null, "method": "Periodic cells of alternating semiconductor and contact, each with two interfaces and its own orientation of the contact, which takes the strain. The learned potential PET-MAD chose each cell's endings and arrangement. Our DFT code then relaxed all but the semiconductor's middle in r²SCAN (PAW, 480 eV). A barrier joins r²SCAN's Fermi level to the bulk's HSE06 band edges through the electrostatic potential in that middle, with spin–orbit coupling in the valence edge. It is the named face's, and the interface energy is the mean of that face's and the opposite one's. The interface energy is against the bulk semiconductor and the strained contact, whose strain energy is the learned potential's, at the chemical potentials given, which are in the middle of any range that is left free, and against the pure element for any added atoms. That with no reservoir has each cell at the potentials that favour it least, of those that the two crystals allow. A relaxation has settled once its forces are under 0.12 eV/Å and the next step promises under 0.03 eV, or once they are under 0.35 eV/Å and two steps have gained under 0.03 eV.", "check_against_measurements": {"summary": "This method failed its comparison with measurements on such contacts. Against 8 published barriers of cleanly laid or reacted contacts on bare 6H-SiC, it was 0.39 eV off (root mean square), and 0.18 eV too high on average. Seven more, on oxygen-covered 3C-SiC, were 0.71 eV too low. Over all 15, the difference between two contacts was 0.51 eV off, which is worse than the 0.41 eV of predicting none, and had the right sign in only 12 of 23 pairs that differ by 0.2 eV or more. Most compounds, and interface energies, are unchecked. The calculated gaps are 0.11 to 0.14 eV under the measured ones in Hara's thesis (Kyoto University). So these values are this method's, and aren't known to be a real contact's.", "properties": {}}, "notes": ["on this polar face the barrier is rough, as the potential's slope in the semiconductor's middle is followed in a straight line to the face", "every interface is clean and at 0 K; the search lets the outer 3 to 4 Å of each crystal mix, which for a reactive metal can take up most or all of the contact, as that may be only 11 Å thick", "the search is short and can miss the lowest arrangement, and the barriers have no image lowering or band bending", "the k-mesh is shifted to leave out the zone's centre, so states at a band's very edge aren't sampled; a negative barrier means that the Fermi level lies in the band, and its size is rough", "VASP supplied the band edges' small steps from the k-mesh to the true extrema, and the spin–orbit shift", "the search could add or remove outer atoms, so the element that meets the contact needn't be the one that usually ends this face"], "electron_barrier_eV": 1.81, "hole_barrier_eV": 1.33, "hse06_band_gap_eV": 3.14, "interface_energy_J_per_m2": 1.33, "interface_energy_with_no_reservoir_J_per_m2": 1.9, "values_are": "means over the cells", "cells_without_a_result": 0, "barrier_standard_error_eV": 0.15, "barrier_standard_error_is": "from these cells' scatter", "chemical_potentials_against_the_elements_eV": {"Si": -0.36, "C": -0.36, "Rh": -0.84, "Se": -0.31}, "cells": [{"contact_face": "(02-21)", "contact_strains_percent": [-3.5, -5.0], "area_angstrom2": 57.4, "formula": "C63Rh11Se28Si70", "electron_barrier_eV": 2.05, "hole_barrier_eV": 1.08, "interface_energy_J_per_m2": 1.29, "rough_electron_barrier_at_the_opposite_face_eV": 0.82, "k_mesh": [4, 4, 1], "largest_force_eV_per_angstrom": 0.102, "relaxation_settled": true, "thickest_mixed_layer_angstrom": 0.0, "contact_atoms": 39, "contact_atoms_over_3.6_angstrom_from_the_semiconductors": 26, "structure_from_the_learned_potential": {"lattice_angstrom": [[6.152, 5.327, 0.0], [-7.689, 2.664, 0.0], [-2.659, 0.109, 39.253]], "species": ["Se", "Se", "Se", "Se", "Rh", "Se", "Rh", "Se", "Se", "Si", "Si", "Si", "Si", "Si", "Si", "Si", "C", "C", "C", "C", "C", "C", "C", "Si", "Si", "Si", "Si", "Si", "Si", "Si", "C", "C", "C", "C", "C", "C", "C", "Si", "Si", "Si", "Si", "Si", "Si", "Si", "C", "C", "C", "C", "C", "C", "C", "Si", "Si", "Si", "Si", "Si", "Si", "Si", "C", "C", "C", "C", "C", "C", "C", "Si", "Si", "Si", "Si", "Si", "Si", "Si", "C", "C", "C", "C", "C", "C", "C", "Si", "Si", "Si", "Si", "Si", "Si", "Si", "C", "C", "C", "C", "C", "C", "C", "Si", "Si", "Si", "Si", "Si", "Si", "Si", "C", "C", "C", "C", "C", "C", "C", "Si", "Si", "Si", "Si", "Si", "Si", "Si", "C", "C", "C", "C", "C", "C", "C", "Si", "Si", "Si", "Si", "Si", "Si", "Si", "C", "C", "C", "C", "C", "C", "C", "Si", "Si", "Si", "Si", "Si", "Si", "Si", "Se", "Rh", "Rh", "Rh", "Se", "Se", "Se", "Se", "Se", "Se", "Se", "Se", "Rh", "Rh", "Rh", "Se", "Se", "Se", "Se", "Se", "Se", "Se", "Se", "Rh", "Rh", "Rh", "Se", "Se", "Se", "Se"], "cartesian_positions_angstrom": [[4.426, 3.656, -16.011], [-0.555, 5.059, -15.004], [-5.206, 1.222, -15.912], [-6.828, 2.891, -12.764], [-4.358, 2.472, -12.606], [-1.542, 2.843, -12.667], [1.197, 2.672, -12.635], [-4.058, 4.907, -12.685], [1.543, 5.202, -12.326], [-7.604, 2.686, -10.491], [-1.542, 2.699, -10.423], [-3.166, 5.285, -10.442], [1.51, 2.636, -10.398], [-4.589, 2.661, -10.359], [0.111, 5.315, -10.345], [2.974, 5.322, -10.333], [-1.532, 6.193, -9.978], [-1.538, 0.868, -9.916], [3.05, 3.551, -9.76], [-3.065, 3.561, -9.74], [-0.004, 3.556, -9.75], [-6.133, 3.546, -9.732], [1.538, 6.256, -9.613], [-1.536, 6.216, -7.934], [-1.535, 0.884, -7.924], [3.066, 3.55, -7.864], [-3.07, 3.56, -7.858], [-6.151, 3.553, -7.858], [-0.0, 3.559, -7.859], [1.538, 6.229, -7.78], [4.62, 4.439, -7.3], [-0.01, 1.776, -7.274], [-1.536, 4.459, -7.266], [-0.024, 7.108, -7.244], [-4.613, 4.44, -7.244], [-3.051, 1.782, -7.245], [1.536, 4.435, -7.225], [-0.007, 1.776, -5.361], [1.538, 4.435, -5.337], [-4.614, 4.44, -5.347], [4.618, 4.441, -5.369], [-3.062, 1.778, -5.345], [-1.536, 4.451, -5.355], [-0.013, 7.106, -5.345], [-6.157, 3.556, -4.726], [3.082, 3.553, -4.726], [-3.072, 3.556, -4.726], [-1.544, 6.219, -4.722], [-1.534, 0.883, -4.725], [-0.005, 3.551, -4.726], [1.538, 6.22, -4.727], [-6.152, 3.552, -2.832], [3.076, 3.552, -2.832], [-3.076, 3.552, -2.832], [-1.538, 6.215, -2.832], [-1.538, 0.888, -2.832], [0.0, 3.552, -2.832], [1.538, 6.215, -2.832], [-4.614, 2.664, -2.209], [-3.076, 5.327, -2.209], [-1.538, 2.664, -2.209], [0.0, 5.327, -2.209], [0.0, 0.0, -2.209], [1.538, 2.664, -2.209], [3.076, 5.327, -2.209], [-4.614, 2.664, -0.315], [-3.076, 5.327, -0.315], [-1.538, 2.664, -0.315], [0.0, 5.327, -0.315], [0.0, 0.0, -0.315], [1.538, 2.664, -0.315], [3.076, 5.327, -0.315], [-6.152, 3.552, 0.315], [3.076, 3.552, 0.315], [-3.076, 3.552, 0.315], [-1.538, 6.215, 0.315], [-1.538, 0.888, 0.315], [0.0, 3.552, 0.315], [1.538, 6.215, 0.315], [-6.152, 3.552, 2.203], [3.076, 3.552, 2.203], [-3.076, 3.552, 2.203], [-1.538, 6.215, 2.203], [-1.538, 0.888, 2.203], [0.0, 3.552, 2.203], [1.538, 6.215, 2.203], [0.0, 1.776, 2.826], [1.538, 4.44, 2.826], [-4.614, 4.44, 2.826], [4.614, 4.44, 2.826], [-3.076, 1.776, 2.826], [-1.538, 4.44, 2.826], [0.0, 7.103, 2.826], [-0.001, 1.776, 4.724], [1.541, 4.442, 4.725], [-4.616, 4.442, 4.718], [4.617, 4.438, 4.72], [-3.08, 1.778, 4.724], [-1.539, 4.438, 4.718], [0.001, 7.098, 4.723], [-6.149, 3.546, 5.348], [3.084, 3.554, 5.357], [-3.082, 3.557, 5.351], [-1.538, 6.207, 5.356], [-1.544, 0.885, 5.35], [-0.0, 3.558, 5.351], [1.538, 6.214, 5.368], [-6.144, 3.54, 7.232], [-3.082, 3.556, 7.237], [-1.554, 0.875, 7.236], [0.001, 3.566, 7.238], [3.089, 3.552, 7.248], [-1.536, 6.201, 7.247], [1.537, 6.214, 7.266], [1.546, 2.663, 7.811], [-1.546, 2.662, 7.816], [-1.542, 7.977, 7.826], [-4.599, 2.661, 7.891], [3.06, 5.316, 7.91], [-3.069, 5.32, 7.911], [0.001, 5.341, 7.915], [1.543, 2.661, 9.673], [-1.562, 2.66, 9.682], [-1.54, 7.965, 9.699], [-4.591, 2.673, 9.805], [3.052, 5.313, 9.835], [-3.054, 5.314, 9.839], [-0.002, 5.354, 9.85], [0.002, 3.525, 10.27], [-6.172, 3.551, 10.273], [-1.534, 0.891, 10.288], [3.058, 3.512, 10.433], [-3.041, 3.529, 10.483], [-1.539, 6.24, 10.495], [1.539, 6.251, 10.522], [-0.249, 3.153, 12.068], [-6.297, 3.849, 12.1], [-1.27, 0.759, 12.119], [2.912, 3.01, 12.273], [-1.75, 6.636, 12.428], [-2.576, 3.445, 12.425], [1.552, 6.529, 12.464], [1.259, 4.359, 13.276], [-2.65, 1.423, 13.737], [-6.208, 2.322, 13.743], [-3.124, 5.279, 13.8], [-0.123, 1.628, 14.651], [3.974, 4.621, 15.241], [-4.711, 3.895, 15.382], [-1.273, 4.536, 15.447], [-0.459, 6.617, 16.077], [-3.302, 2.174, 16.24], [1.907, 4.116, 16.321], [-0.162, 1.539, 17.068], [-1.686, 3.425, 17.633], [2.187, 2.1, 17.641], [1.405, 6.099, 17.634], [-3.188, 5.275, 18.259], [-0.095, 4.727, 19.001], [-5.204, 2.734, 19.028], [3.393, 5.515, 18.992], [-2.125, 2.302, 19.794], [-1.241, 7.676, 19.846], [1.391, 2.999, 19.8], [-3.291, 5.154, 20.708], [2.867, 4.433, 21.133], [-0.91, 5.679, 21.211], [-0.163, 1.674, 21.173], [1.369, 6.27, 21.947], [4.432, 5.709, 22.552], [-0.604, 3.65, 22.583], [-6.05, 4.014, 22.872]]}, "structure_relaxed_in_r2scan": {"lattice_angstrom": [[6.152, 5.327, 0.0], [-7.689, 2.664, 0.0], [-2.578, 0.037, 39.149]], "species": ["Se", "Se", "Se", "Se", "Rh", "Se", "Rh", "Se", "Se", "Si", "Si", "Si", "Si", "Si", "Si", "Si", "C", "C", "C", "C", "C", "C", "C", "Si", "Si", "Si", "Si", "Si", "Si", "Si", "C", "C", "C", "C", "C", "C", "C", "Si", "Si", "Si", "Si", "Si", "Si", "Si", "C", "C", "C", "C", "C", "C", "C", "Si", "Si", "Si", "Si", "Si", "Si", "Si", "C", "C", "C", "C", "C", "C", "C", "Si", "Si", "Si", "Si", "Si", "Si", "Si", "C", "C", "C", "C", "C", "C", "C", "Si", "Si", "Si", "Si", "Si", "Si", "Si", "C", "C", "C", "C", "C", "C", "C", "Si", "Si", "Si", "Si", "Si", "Si", "Si", "C", "C", "C", "C", "C", "C", "C", "Si", "Si", "Si", "Si", "Si", "Si", "Si", "C", "C", "C", "C", "C", "C", "C", "Si", "Si", "Si", "Si", "Si", "Si", "Si", "C", "C", "C", "C", "C", "C", "C", "Si", "Si", "Si", "Si", "Si", "Si", "Si", "Se", "Rh", "Rh", "Rh", "Se", "Se", "Se", "Se", "Se", "Se", "Se", "Se", "Rh", "Rh", "Rh", "Se", "Se", "Se", "Se", "Se", "Se", "Se", "Se", "Rh", "Rh", "Rh", "Se", "Se", "Se", "Se"], "cartesian_positions_angstrom": [[4.496, 3.569, -15.893], [-0.615, 5.136, -14.859], [-5.247, 1.27, -15.814], [-6.842, 2.916, -12.759], [-4.368, 2.478, -12.63], [-1.569, 2.805, -12.684], [1.237, 2.684, -12.657], [-4.023, 4.902, -12.691], [1.525, 5.197, -12.366], [-7.606, 2.688, -10.481], [-1.545, 2.694, -10.427], [-3.16, 5.282, -10.433], [1.511, 2.632, -10.416], [-4.589, 2.649, -10.378], [0.106, 5.308, -10.364], [2.974, 5.316, -10.356], [-1.53, 6.193, -9.97], [-1.54, 0.869, -9.907], [3.05, 3.549, -9.758], [-3.066, 3.552, -9.737], [-0.003, 3.549, -9.756], [-6.129, 3.544, -9.728], [1.535, 6.249, -9.625], [-1.532, 6.21, -7.932], [-1.535, 0.88, -7.926], [3.067, 3.549, -7.871], [-3.07, 3.555, -7.862], [-6.145, 3.553, -7.863], [0.003, 3.556, -7.868], [1.538, 6.231, -7.796], [4.623, 4.436, -7.294], [-0.008, 1.773, -7.27], [-1.533, 4.452, -7.263], [-0.02, 7.106, -7.244], [-4.609, 4.44, -7.24], [-3.053, 1.777, -7.244], [1.539, 4.437, -7.23], [-0.005, 1.774, -5.361], [1.539, 4.435, -5.343], [-4.612, 4.439, -5.349], [4.62, 4.44, -5.368], [-3.063, 1.777, -5.349], [-1.536, 4.448, -5.358], [-0.012, 7.104, -5.348], [-6.154, 3.554, -4.728], [3.082, 3.553, -4.728], [-3.071, 3.553, -4.727], [-1.542, 6.216, -4.724], [-1.534, 0.883, -4.728], [-0.003, 3.55, -4.728], [1.538, 6.219, -4.73], [-6.152, 3.552, -2.832], [3.076, 3.552, -2.832], [-3.076, 3.552, -2.832], [-1.538, 6.215, -2.832], [-1.538, 0.888, -2.832], [0.0, 3.552, -2.832], [1.538, 6.215, -2.832], [-4.614, 2.664, -2.209], [-3.076, 5.327, -2.209], [-1.538, 2.664, -2.209], [0.0, 5.327, -2.209], [0.0, 0.0, -2.209], [1.538, 2.664, -2.209], [3.076, 5.327, -2.209], [-4.614, 2.664, -0.315], [-3.076, 5.327, -0.315], [-1.538, 2.664, -0.315], [0.0, 5.327, -0.315], [0.0, 0.0, -0.315], [1.538, 2.664, -0.315], [3.076, 5.327, -0.315], [-6.152, 3.552, 0.315], [3.076, 3.552, 0.315], [-3.076, 3.552, 0.315], [-1.538, 6.215, 0.315], [-1.538, 0.888, 0.315], [0.0, 3.552, 0.315], [1.538, 6.215, 0.315], [-6.152, 3.552, 2.203], [3.076, 3.552, 2.203], [-3.076, 3.552, 2.203], [-1.538, 6.215, 2.203], [-1.538, 0.888, 2.203], [0.0, 3.552, 2.203], [1.538, 6.215, 2.203], [0.0, 1.776, 2.826], [1.538, 4.44, 2.826], [-4.614, 4.44, 2.826], [4.614, 4.44, 2.826], [-3.076, 1.776, 2.826], [-1.538, 4.44, 2.826], [0.0, 7.103, 2.826], [-0.001, 1.777, 4.731], [1.54, 4.443, 4.729], [-4.615, 4.442, 4.723], [4.616, 4.438, 4.724], [-3.08, 1.777, 4.729], [-1.54, 4.44, 4.722], [-0.001, 7.099, 4.728], [-6.149, 3.548, 5.343], [3.083, 3.555, 5.349], [-3.082, 3.557, 5.345], [-1.539, 6.208, 5.35], [-1.545, 0.884, 5.345], [-0.001, 3.56, 5.345], [1.536, 6.216, 5.362], [-6.145, 3.546, 7.234], [-3.082, 3.559, 7.239], [-1.553, 0.879, 7.239], [-0.0, 3.569, 7.239], [3.085, 3.555, 7.247], [-1.537, 6.206, 7.25], [1.534, 6.217, 7.268], [1.544, 2.668, 7.806], [-1.546, 2.665, 7.809], [-1.542, 7.983, 7.82], [-4.603, 2.666, 7.88], [3.06, 5.32, 7.899], [-3.072, 5.326, 7.897], [-0.001, 5.343, 7.905], [1.544, 2.667, 9.674], [-1.559, 2.671, 9.676], [-1.538, 7.972, 9.697], [-4.595, 2.676, 9.798], [3.046, 5.324, 9.829], [-3.056, 5.324, 9.829], [-0.009, 5.357, 9.849], [0.002, 3.528, 10.266], [-6.174, 3.564, 10.27], [-1.53, 0.9, 10.28], [3.06, 3.523, 10.428], [-3.04, 3.537, 10.457], [-1.546, 6.251, 10.479], [1.531, 6.258, 10.508], [-0.237, 3.134, 12.063], [-6.278, 3.853, 12.105], [-1.365, 0.695, 12.113], [2.929, 3.029, 12.282], [-1.745, 6.619, 12.418], [-2.58, 3.45, 12.394], [1.533, 6.552, 12.453], [1.253, 4.383, 13.273], [-2.674, 1.47, 13.735], [-6.223, 2.329, 13.735], [-3.102, 5.26, 13.81], [-0.173, 1.607, 14.691], [3.973, 4.616, 15.239], [-4.723, 3.889, 15.416], [-1.234, 4.531, 15.492], [-0.444, 6.63, 16.086], [-3.298, 2.178, 16.261], [1.914, 4.114, 16.328], [-0.169, 1.537, 17.086], [-1.693, 3.428, 17.668], [2.164, 2.099, 17.67], [1.398, 6.113, 17.65], [-3.206, 5.276, 18.278], [-0.11, 4.746, 19.016], [-5.198, 2.729, 19.052], [3.406, 5.503, 19.003], [-2.121, 2.287, 19.828], [-1.25, 7.666, 19.874], [1.358, 3.039, 19.832], [-3.28, 5.125, 20.719], [2.888, 4.414, 21.158], [-0.893, 5.661, 21.25], [-0.154, 1.666, 21.212], [1.406, 6.294, 21.885], [4.441, 5.702, 22.576], [-0.551, 3.627, 22.628], [-6.035, 3.917, 22.899]]}}, {"contact_face": "(0001)", "contact_strains_percent": [-5.0, -5.0], "area_angstrom2": 57.4, "formula": "C63Rh13Se27Si71", "electron_barrier_eV": 2.02, "hole_barrier_eV": 1.12, "interface_energy_J_per_m2": 1.31, "rough_electron_barrier_at_the_opposite_face_eV": 1.27, "k_mesh": [4, 4, 1], "largest_force_eV_per_angstrom": 0.068, "relaxation_settled": true, "thickest_mixed_layer_angstrom": 0.0, "contact_atoms": 40, "contact_atoms_over_3.6_angstrom_from_the_semiconductors": 25, "structure_from_the_learned_potential": {"lattice_angstrom": [[-7.689, -2.664, 0.0], [-1.538, -7.991, 0.0], [3.308, 2.13, 38.838]], "species": ["Se", "Se", "Se", "Se", "Rh", "Se", "Se", "Se", "Se", "Rh", "Rh", "Si", "Si", "Si", "Si", "Si", "Si", "Si", "Si", "C", "C", "C", "C", "C", "C", "C", "Si", "Si", "Si", "Si", "Si", "Si", "Si", "C", "C", "C", "C", "C", "C", "C", "Si", "Si", "Si", "Si", "Si", "Si", "Si", "C", "C", "C", "C", "C", "C", "C", "Si", "Si", "Si", "Si", "Si", "Si", "Si", "C", "C", "C", "C", "C", "C", "C", "Si", "Si", "Si", "Si", "Si", "Si", "Si", "C", "C", "C", "C", "C", "C", "C", "Si", "Si", "Si", "Si", "Si", "Si", "Si", "C", "C", "C", "C", "C", "C", "C", "Si", "Si", "Si", "Si", "Si", "Si", "Si", "C", "C", "C", "C", "C", "C", "C", "Si", "Si", "Si", "Si", "Si", "Si", "Si", "C", "C", "C", "C", "C", "C", "C", "Si", "Si", "Si", "Si", "Si", "Si", "Si", "C", "C", "C", "C", "C", "C", "C", "Si", "Si", "Si", "Si", "Si", "Si", "Si", "Rh", "Rh", "Rh", "Rh", "Se", "Se", "Se", "Se", "Se", "Se", "Se", "Rh", "Rh", "Rh", "Se", "Se", "Se", "Se", "Se", "Se", "Se", "Se", "Rh", "Rh", "Rh", "Se", "Se", "Se", "Se"], "cartesian_positions_angstrom": [[-7.757, -9.285, -15.862], [-2.741, -1.889, -15.789], [-5.222, -6.682, -15.638], [-7.358, -4.259, -14.894], [-5.079, -4.659, -14.197], [-2.928, -5.042, -12.796], [-5.264, -2.586, -12.733], [-7.51, -7.408, -12.711], [-4.043, -8.495, -12.689], [-1.435, -2.786, -12.67], [-7.731, -2.977, -12.67], [-6.638, -5.16, -12.536], [-3.077, -5.3, -10.427], [-4.66, -2.67, -10.415], [-7.693, -2.686, -10.415], [-4.558, -8.034, -10.401], [-1.524, -2.669, -10.406], [-7.67, -7.946, -10.39], [-6.162, -5.313, -10.308], [-3.074, -7.079, -9.793], [-7.697, -9.738, -9.793], [-3.094, -1.807, -9.788], [-6.108, -7.12, -9.778], [-1.535, -4.447, -9.772], [-4.607, -4.428, -9.773], [-7.708, -4.438, -9.683], [-3.078, -7.092, -7.883], [-7.692, -9.755, -7.882], [-3.083, -1.782, -7.878], [-1.535, -4.442, -7.87], [-6.137, -7.108, -7.868], [-4.61, -4.429, -7.865], [-7.699, -4.436, -7.835], [-1.54, -6.216, -7.256], [-6.152, -8.881, -7.256], [-4.612, -6.206, -7.255], [-1.554, -0.878, -7.253], [-6.15, -3.539, -7.253], [-3.07, -3.552, -7.252], [-7.684, -6.224, -7.25], [-3.073, -3.551, -5.351], [-1.544, -0.883, -5.353], [-1.539, -6.215, -5.354], [-7.687, -6.219, -5.35], [-6.15, -3.544, -5.352], [-6.151, -8.879, -5.353], [-4.612, -6.211, -5.352], [-1.537, -4.44, -4.723], [-7.69, -4.438, -4.728], [-7.69, -9.763, -4.722], [-6.148, -7.103, -4.723], [-4.614, -4.436, -4.723], [-3.077, -1.776, -4.722], [-3.077, -7.101, -4.722], [-1.538, -4.44, -2.832], [-7.69, -4.44, -2.832], [-7.69, -9.767, -2.832], [-6.152, -7.103, -2.832], [-4.614, -4.44, -2.832], [-3.076, -1.776, -2.832], [-3.076, -7.103, -2.832], [-7.69, -7.991, -2.209], [-6.152, -5.327, -2.209], [-4.614, -2.664, -2.209], [-4.614, -7.991, -2.209], [-3.076, -5.327, -2.209], [-1.538, -2.664, -2.209], [0.0, 0.0, -2.209], [-7.69, -7.991, -0.315], [-6.152, -5.327, -0.315], [-4.614, -2.664, -0.315], [-4.614, -7.991, -0.315], [-3.076, -5.327, -0.315], [-1.538, -2.664, -0.315], [0.0, 0.0, -0.315], [-1.538, -4.44, 0.315], [-7.69, -4.44, 0.315], [-7.69, -9.767, 0.315], [-6.152, -7.103, 0.315], [-4.614, -4.44, 0.315], [-3.076, -1.776, 0.315], [-3.076, -7.103, 0.315], [-1.538, -4.44, 2.203], [-7.69, -4.44, 2.203], [-7.69, -9.767, 2.203], [-6.152, -7.103, 2.203], [-4.614, -4.44, 2.203], [-3.076, -1.776, 2.203], [-3.076, -7.103, 2.203], [-3.076, -3.552, 2.826], [-1.538, -0.888, 2.826], [-1.538, -6.215, 2.826], [-7.69, -6.215, 2.826], [-6.152, -3.552, 2.826], [-6.152, -8.879, 2.826], [-4.614, -6.215, 2.826], [-3.073, -3.554, 4.72], [-1.539, -0.89, 4.72], [-1.535, -6.214, 4.724], [-7.69, -6.213, 4.719], [-6.154, -3.549, 4.724], [-6.152, -8.884, 4.724], [-4.614, -6.216, 4.724], [-1.532, -4.437, 5.354], [-7.694, -4.438, 5.355], [-7.69, -9.767, 5.366], [-6.157, -7.108, 5.347], [-4.614, -4.435, 5.348], [-3.074, -1.783, 5.355], [-3.072, -7.106, 5.349], [-6.164, -7.114, 7.235], [-3.067, -7.11, 7.238], [-4.615, -4.43, 7.237], [-1.532, -4.435, 7.246], [-7.696, -4.441, 7.247], [-3.073, -1.788, 7.247], [-7.691, -9.768, 7.266], [-4.617, -8.001, 7.826], [-3.07, -5.324, 7.826], [-6.155, -5.333, 7.826], [-7.684, -2.674, 7.895], [-4.612, -2.654, 7.896], [-7.702, -7.995, 7.9], [-1.535, -2.667, 7.906], [-4.619, -8.001, 9.702], [-3.07, -5.322, 9.705], [-6.15, -5.336, 9.704], [-7.682, -2.682, 9.816], [-4.608, -2.648, 9.818], [-7.713, -7.992, 9.826], [-1.524, -2.672, 9.836], [-3.093, -7.092, 10.295], [-4.621, -4.453, 10.294], [-6.141, -7.111, 10.326], [-3.056, -1.754, 10.44], [-7.646, -4.466, 10.446], [-1.574, -4.452, 10.467], [-7.7, -9.767, 10.474], [-3.453, -7.076, 12.13], [-4.452, -4.672, 12.143], [-6.005, -6.867, 12.197], [-2.835, -1.391, 12.315], [-7.348, -4.778, 12.34], [-2.001, -4.448, 12.376], [-7.721, -9.736, 12.388], [-6.086, -8.63, 13.64], [-5.784, -3.62, 13.66], [-1.929, -6.44, 13.689], [-1.451, -2.568, 13.699], [-1.044, -0.485, 15.149], [-3.822, -5.144, 15.167], [-7.939, -8.445, 15.377], [-4.819, -8.086, 15.847], [-2.422, -3.4, 15.942], [-5.711, -2.621, 16.079], [-6.933, -5.578, 16.642], [-4.627, -6.072, 17.349], [-7.651, -3.363, 17.411], [-8.495, -7.307, 17.45], [-2.32, -6.473, 17.929], [-6.872, -8.643, 18.734], [-4.32, -4.014, 18.742], [-1.956, -1.47, 18.695], [-5.482, -6.937, 19.513], [-6.496, -3.669, 19.568], [-1.156, -3.479, 19.58], [-2.353, -6.48, 20.387], [-7.736, -9.55, 20.886], [-3.125, -4.266, 20.916], [-3.879, -8.287, 20.87], [-3.895, -2.039, 21.431], [-0.712, -1.567, 22.394], [-7.43, -7.521, 22.356], [-4.932, -4.988, 22.469]]}, "structure_relaxed_in_r2scan": {"lattice_angstrom": [[-7.689, -2.664, 0.0], [-1.538, -7.991, 0.0], [3.324, 2.084, 38.854]], "species": ["Se", "Se", "Se", "Se", "Rh", "Se", "Se", "Se", "Se", "Rh", "Rh", "Si", "Si", "Si", "Si", "Si", "Si", "Si", "Si", "C", "C", "C", "C", "C", "C", "C", "Si", "Si", "Si", "Si", "Si", "Si", "Si", "C", "C", "C", "C", "C", "C", "C", "Si", "Si", "Si", "Si", "Si", "Si", "Si", "C", "C", "C", "C", "C", "C", "C", "Si", "Si", "Si", "Si", "Si", "Si", "Si", "C", "C", "C", "C", "C", "C", "C", "Si", "Si", "Si", "Si", "Si", "Si", "Si", "C", "C", "C", "C", "C", "C", "C", "Si", "Si", "Si", "Si", "Si", "Si", "Si", "C", "C", "C", "C", "C", "C", "C", "Si", "Si", "Si", "Si", "Si", "Si", "Si", "C", "C", "C", "C", "C", "C", "C", "Si", "Si", "Si", "Si", "Si", "Si", "Si", "C", "C", "C", "C", "C", "C", "C", "Si", "Si", "Si", "Si", "Si", "Si", "Si", "C", "C", "C", "C", "C", "C", "C", "Si", "Si", "Si", "Si", "Si", "Si", "Si", "Rh", "Rh", "Rh", "Rh", "Se", "Se", "Se", "Se", "Se", "Se", "Se", "Rh", "Rh", "Rh", "Se", "Se", "Se", "Se", "Se", "Se", "Se", "Se", "Rh", "Rh", "Rh", "Se", "Se", "Se", "Se"], "cartesian_positions_angstrom": [[-7.694, -9.244, -15.876], [-2.716, -1.855, -15.791], [-5.189, -6.627, -15.646], [-7.346, -4.205, -14.934], [-5.078, -4.606, -14.219], [-2.925, -5.021, -12.781], [-5.246, -2.539, -12.743], [-7.534, -7.418, -12.73], [-4.029, -8.507, -12.698], [-1.42, -2.771, -12.677], [-7.728, -2.978, -12.686], [-6.608, -5.206, -12.562], [-3.079, -5.302, -10.418], [-4.662, -2.673, -10.413], [-7.693, -2.701, -10.422], [-4.562, -8.041, -10.396], [-1.522, -2.676, -10.407], [-7.677, -7.952, -10.385], [-6.164, -5.322, -10.321], [-3.074, -7.088, -9.797], [-7.702, -9.743, -9.792], [-3.095, -1.813, -9.787], [-6.112, -7.126, -9.78], [-1.538, -4.451, -9.764], [-4.61, -4.431, -9.77], [-7.706, -4.447, -9.686], [-3.077, -7.098, -7.885], [-7.696, -9.759, -7.883], [-3.086, -1.792, -7.878], [-1.537, -4.448, -7.868], [-6.137, -7.116, -7.872], [-4.612, -4.434, -7.869], [-7.7, -4.442, -7.84], [-1.542, -6.22, -7.25], [-6.153, -8.887, -7.251], [-4.612, -6.212, -7.254], [-1.555, -0.884, -7.253], [-6.151, -3.545, -7.252], [-3.072, -3.558, -7.246], [-7.684, -6.23, -7.248], [-3.074, -3.553, -5.349], [-1.546, -0.886, -5.354], [-1.539, -6.219, -5.352], [-7.687, -6.223, -5.351], [-6.15, -3.549, -5.353], [-6.152, -8.882, -5.352], [-4.613, -6.215, -5.353], [-1.538, -4.442, -4.724], [-7.692, -4.441, -4.73], [-7.69, -9.767, -4.723], [-6.149, -7.106, -4.724], [-4.614, -4.44, -4.724], [-3.078, -1.778, -4.723], [-3.077, -7.103, -4.724], [-1.538, -4.44, -2.832], [-7.69, -4.44, -2.832], [-7.69, -9.767, -2.832], [-6.152, -7.103, -2.832], [-4.614, -4.44, -2.832], [-3.076, -1.776, -2.832], [-3.076, -7.103, -2.832], [-7.69, -7.991, -2.209], [-6.152, -5.327, -2.209], [-4.614, -2.664, -2.209], [-4.614, -7.991, -2.209], [-3.076, -5.327, -2.209], [-1.538, -2.664, -2.209], [0.0, 0.0, -2.209], [-7.69, -7.991, -0.315], [-6.152, -5.327, -0.315], [-4.614, -2.664, -0.315], [-4.614, -7.991, -0.315], [-3.076, -5.327, -0.315], [-1.538, -2.664, -0.315], [0.0, 0.0, -0.315], [-1.538, -4.44, 0.315], [-7.69, -4.44, 0.315], [-7.69, -9.767, 0.315], [-6.152, -7.103, 0.315], [-4.614, -4.44, 0.315], [-3.076, -1.776, 0.315], [-3.076, -7.103, 0.315], [-1.538, -4.44, 2.203], [-7.69, -4.44, 2.203], [-7.69, -9.767, 2.203], [-6.152, -7.103, 2.203], [-4.614, -4.44, 2.203], [-3.076, -1.776, 2.203], [-3.076, -7.103, 2.203], [-3.076, -3.552, 2.826], [-1.538, -0.888, 2.826], [-1.538, -6.215, 2.826], [-7.69, -6.215, 2.826], [-6.152, -3.552, 2.826], [-6.152, -8.879, 2.826], [-4.614, -6.215, 2.826], [-3.075, -3.554, 4.721], [-1.541, -0.889, 4.722], [-1.536, -6.215, 4.726], [-7.691, -6.214, 4.721], [-6.155, -3.549, 4.726], [-6.153, -8.883, 4.726], [-4.615, -6.216, 4.726], [-1.534, -4.436, 5.35], [-7.696, -4.437, 5.351], [-7.691, -9.767, 5.364], [-6.158, -7.107, 5.346], [-4.616, -4.435, 5.346], [-3.075, -1.783, 5.352], [-3.073, -7.105, 5.348], [-6.165, -7.111, 7.235], [-3.07, -7.108, 7.238], [-4.616, -4.428, 7.236], [-1.535, -4.434, 7.244], [-7.698, -4.439, 7.245], [-3.075, -1.784, 7.246], [-7.694, -9.765, 7.267], [-4.618, -7.998, 7.825], [-3.075, -5.322, 7.825], [-6.157, -5.329, 7.821], [-7.688, -2.672, 7.893], [-4.614, -2.652, 7.891], [-7.704, -7.99, 7.894], [-1.538, -2.666, 7.896], [-4.62, -7.997, 9.698], [-3.074, -5.318, 9.701], [-6.154, -5.328, 9.693], [-7.69, -2.676, 9.814], [-4.608, -2.646, 9.811], [-7.714, -7.984, 9.818], [-1.532, -2.672, 9.822], [-3.103, -7.086, 10.305], [-4.623, -4.45, 10.302], [-6.139, -7.099, 10.322], [-3.057, -1.748, 10.432], [-7.653, -4.467, 10.431], [-1.58, -4.451, 10.459], [-7.7, -9.763, 10.456], [-3.431, -7.072, 12.148], [-4.492, -4.638, 12.156], [-6.025, -6.89, 12.191], [-2.838, -1.398, 12.309], [-7.386, -4.788, 12.312], [-2.002, -4.468, 12.372], [-7.696, -9.731, 12.352], [-6.109, -8.648, 13.623], [-5.875, -3.6, 13.678], [-1.922, -6.471, 13.73], [-1.458, -2.594, 13.696], [-1.007, -0.513, 15.174], [-3.811, -5.209, 15.13], [-7.929, -8.431, 15.4], [-4.794, -8.118, 15.85], [-2.459, -3.428, 15.925], [-5.671, -2.598, 16.092], [-6.916, -5.582, 16.61], [-4.607, -6.09, 17.335], [-7.615, -3.356, 17.428], [-8.511, -7.301, 17.46], [-2.306, -6.478, 17.932], [-6.873, -8.621, 18.749], [-4.298, -4.013, 18.744], [-1.934, -1.452, 18.697], [-5.459, -6.919, 19.52], [-6.472, -3.663, 19.595], [-1.148, -3.47, 19.604], [-2.339, -6.469, 20.383], [-7.729, -9.534, 20.908], [-3.107, -4.253, 20.939], [-3.855, -8.273, 20.878], [-3.88, -2.022, 21.467], [-0.686, -1.567, 22.377], [-7.399, -7.474, 22.307], [-4.875, -4.986, 22.521]]}}, {"contact_face": "(0001)", "contact_strains_percent": [-5.0, -5.0], "area_angstrom2": 57.4, "formula": "C56Rh12Se28Si63", "electron_barrier_eV": 1.74, "hole_barrier_eV": 1.4, "interface_energy_J_per_m2": 1.32, "rough_electron_barrier_at_the_opposite_face_eV": 1.12, "k_mesh": [4, 4, 1], "largest_force_eV_per_angstrom": 0.081, "relaxation_settled": true, "thickest_mixed_layer_angstrom": 0.0, "contact_atoms": 40, "contact_atoms_over_3.6_angstrom_from_the_semiconductors": 26, "structure_from_the_learned_potential": {"lattice_angstrom": [[6.152, 5.327, 0.0], [-7.689, 2.664, 0.0], [-0.559, 2.73, 35.95]], "species": ["Se", "Se", "Se", "Rh", "Se", "Se", "Se", "Se", "Rh", "Rh", "Se", "Si", "Si", "Si", "Si", "Si", "Si", "Si", "C", "C", "C", "C", "C", "C", "C", "Si", "Si", "Si", "Si", "Si", "Si", "Si", "C", "C", "C", "C", "C", "C", "C", "Si", "Si", "Si", "Si", "Si", "Si", "Si", "C", "C", "C", "C", "C", "C", "C", "Si", "Si", "Si", "Si", "Si", "Si", "Si", "C", "C", "C", "C", "C", "C", "C", "Si", "Si", "Si", "Si", "Si", "Si", "Si", "C", "C", "C", "C", "C", "C", "C", "Si", "Si", "Si", "Si", "Si", "Si", "Si", "C", "C", "C", "C", "C", "C", "C", "Si", "Si", "Si", "Si", "Si", "Si", "Si", "C", "C", "C", "C", "C", "C", "C", "Si", "Si", "Si", "Si", "Si", "Si", "Si", "C", "C", "C", "C", "C", "C", "C", "Si", "Si", "Si", "Si", "Si", "Si", "Si", "Se", "Rh", "Rh", "Rh", "Se", "Se", "Se", "Se", "Se", "Se", "Se", "Rh", "Rh", "Rh", "Se", "Se", "Se", "Se", "Se", "Se", "Se", "Se", "Rh", "Rh", "Rh", "Se", "Se", "Se", "Se"], "cartesian_positions_angstrom": [[-5.034, 2.557, -15.462], [4.807, 4.273, -15.452], [-0.688, 4.221, -15.269], [-0.289, 2.184, -13.98], [1.787, 2.698, -12.706], [0.716, 5.723, -12.688], [-7.416, 2.762, -12.717], [-2.433, 2.039, -12.684], [-4.937, 2.781, -12.717], [2.988, 4.876, -12.634], [-2.981, 5.51, -12.61], [-1.633, 2.609, -10.423], [0.063, 5.381, -10.405], [3.064, 5.275, -10.405], [-4.644, 2.678, -10.428], [0.013, 0.039, -10.368], [1.549, 2.652, -10.362], [-3.068, 5.337, -10.358], [-0.04, 3.551, -9.901], [-1.508, 6.235, -9.796], [-1.548, 0.864, -9.772], [-3.092, 3.555, -9.77], [1.57, 6.232, -9.728], [-6.162, 3.568, -9.73], [3.071, 3.522, -9.717], [-0.015, 3.554, -7.912], [-1.522, 6.226, -7.875], [-1.54, 0.884, -7.868], [-3.08, 3.549, -7.869], [1.547, 6.223, -7.856], [3.073, 3.544, -7.843], [-6.149, 3.558, -7.846], [-1.538, 4.445, -7.277], [-0.006, 1.787, -7.268], [1.524, 4.436, -7.267], [4.62, 4.437, -7.256], [0.004, 7.108, -7.245], [-3.067, 1.778, -7.245], [-4.611, 4.436, -7.237], [-0.003, 1.784, -5.355], [1.531, 4.439, -5.356], [-4.612, 4.439, -5.342], [4.616, 4.441, -5.35], [-3.072, 1.777, -5.346], [-1.536, 4.441, -5.359], [-0.0, 7.106, -5.346], [-6.155, 3.556, -4.724], [3.074, 3.554, -4.727], [-3.072, 3.553, -4.723], [-1.538, 6.214, -4.725], [-1.535, 0.889, -4.724], [-0.002, 3.554, -4.725], [1.538, 6.216, -4.726], [-6.152, 3.552, -2.832], [3.076, 3.552, -2.832], [-3.076, 3.552, -2.832], [-1.538, 6.215, -2.832], [-1.538, 0.888, -2.832], [0.0, 3.552, -2.832], [1.538, 6.215, -2.832], [-4.614, 2.664, -2.209], [-3.076, 5.327, -2.209], [-1.538, 2.664, -2.209], [0.0, 5.327, -2.209], [0.0, 0.0, -2.209], [1.538, 2.664, -2.209], [3.076, 5.327, -2.209], [-4.614, 2.664, -0.315], [-3.076, 5.327, -0.315], [-1.538, 2.664, -0.315], [0.0, 5.327, -0.315], [0.0, 0.0, -0.315], [1.538, 2.664, -0.315], [3.076, 5.327, -0.315], [-6.152, 3.552, 0.315], [3.076, 3.552, 0.315], [-3.076, 3.552, 0.315], [-1.538, 6.215, 0.315], [-1.538, 0.888, 0.315], [0.0, 3.552, 0.315], [1.538, 6.215, 0.315], [-6.152, 3.552, 2.203], [3.076, 3.552, 2.203], [-3.076, 3.552, 2.203], [-1.538, 6.215, 2.203], [-1.538, 0.888, 2.203], [0.0, 3.552, 2.203], [1.538, 6.215, 2.203], [0.0, 1.776, 2.826], [1.538, 4.44, 2.826], [-4.614, 4.44, 2.826], [4.614, 4.44, 2.826], [-3.076, 1.776, 2.826], [-1.538, 4.44, 2.826], [0.0, 7.103, 2.826], [-0.013, 1.775, 4.722], [1.54, 4.426, 4.723], [-4.601, 4.443, 4.723], [4.604, 4.445, 4.729], [-3.073, 1.782, 4.725], [-1.531, 4.433, 4.722], [0.0, 7.104, 4.7], [-6.153, 3.56, 5.308], [3.075, 3.547, 5.387], [-3.061, 3.558, 5.385], [-1.541, 6.214, 5.315], [-1.554, 0.892, 5.398], [0.005, 3.539, 5.379], [1.54, 6.207, 5.316], [-6.158, 3.572, 7.169], [-1.542, 6.215, 7.178], [1.534, 6.206, 7.18], [0.02, 3.538, 7.287], [3.073, 3.536, 7.297], [-3.059, 3.566, 7.299], [-1.558, 0.891, 7.321], [-4.626, 2.65, 7.755], [-7.669, 2.665, 7.786], [-0.012, 5.339, 7.797], [-3.052, 5.35, 7.915], [3.03, 5.319, 7.932], [-1.523, 2.675, 7.967], [1.547, 2.631, 7.952], [-5.069, 2.707, 9.551], [-1.424, 7.709, 9.638], [0.142, 5.572, 9.654], [2.51, 5.145, 9.777], [-2.823, 5.756, 9.783], [-1.336, 2.787, 9.872], [1.747, 2.228, 9.889], [-3.314, 1.949, 10.801], [-1.292, 4.749, 11.19], [-0.047, 1.341, 11.213], [3.16, 3.564, 11.241], [-5.834, 3.045, 12.678], [4.567, 5.164, 12.706], [-0.33, 3.122, 12.896], [-0.397, 6.204, 13.256], [1.924, 3.515, 13.496], [-3.067, 1.263, 13.924], [-3.032, 4.539, 14.137], [-1.513, 2.78, 15.03], [-2.236, 6.757, 14.871], [-5.36, 4.135, 14.899], [0.053, 0.997, 15.478], [-4.896, 2.119, 16.297], [0.064, 4.209, 16.291], [3.436, 4.696, 16.201], [-2.761, 2.627, 17.138], [-1.459, 5.819, 17.025], [2.81, 2.581, 17.047], [0.049, 1.03, 17.925], [0.026, 7.234, 18.454], [0.833, 3.266, 18.436], [3.871, 5.852, 18.355], [1.585, 5.482, 19.173], [4.424, 3.748, 19.502], [-4.72, 3.15, 20.122], [-1.183, 3.792, 19.854]]}, "structure_relaxed_in_r2scan": {"lattice_angstrom": [[6.152, 5.327, 0.0], [-7.689, 2.664, 0.0], [-0.403, 2.744, 36.0]], "species": ["Se", "Se", "Se", "Rh", "Se", "Se", "Se", "Se", "Rh", "Rh", "Se", "Si", "Si", "Si", "Si", "Si", "Si", "Si", "C", "C", "C", "C", "C", "C", "C", "Si", "Si", "Si", "Si", "Si", "Si", "Si", "C", "C", "C", "C", "C", "C", "C", "Si", "Si", "Si", "Si", "Si", "Si", "Si", "C", "C", "C", "C", "C", "C", "C", "Si", "Si", "Si", "Si", "Si", "Si", "Si", "C", "C", "C", "C", "C", "C", "C", "Si", "Si", "Si", "Si", "Si", "Si", "Si", "C", "C", "C", "C", "C", "C", "C", "Si", "Si", "Si", "Si", "Si", "Si", "Si", "C", "C", "C", "C", "C", "C", "C", "Si", "Si", "Si", "Si", "Si", "Si", "Si", "C", "C", "C", "C", "C", "C", "C", "Si", "Si", "Si", "Si", "Si", "Si", "Si", "C", "C", "C", "C", "C", "C", "C", "Si", "Si", "Si", "Si", "Si", "Si", "Si", "Se", "Rh", "Rh", "Rh", "Se", "Se", "Se", "Se", "Se", "Se", "Se", "Rh", "Rh", "Rh", "Se", "Se", "Se", "Se", "Se", "Se", "Se", "Se", "Rh", "Rh", "Rh", "Se", "Se", "Se", "Se"], "cartesian_positions_angstrom": [[-5.116, 2.562, -15.492], [4.725, 4.21, -15.433], [-0.849, 4.19, -15.292], [-0.262, 2.174, -14.045], [1.683, 2.794, -12.697], [0.705, 5.73, -12.692], [-7.393, 2.755, -12.727], [-2.382, 2.021, -12.696], [-4.876, 2.757, -12.73], [2.979, 4.885, -12.651], [-3.031, 5.427, -12.618], [-1.617, 2.61, -10.418], [0.064, 5.377, -10.402], [3.064, 5.274, -10.413], [-4.637, 2.673, -10.434], [0.014, 0.038, -10.378], [1.555, 2.654, -10.36], [-3.068, 5.327, -10.37], [-0.029, 3.552, -9.885], [-1.51, 6.236, -9.806], [-1.544, 0.863, -9.768], [-3.083, 3.55, -9.766], [1.571, 6.228, -9.721], [-6.157, 3.565, -9.734], [3.079, 3.521, -9.716], [-0.01, 3.555, -7.909], [-1.52, 6.227, -7.885], [-1.536, 0.882, -7.872], [-3.076, 3.547, -7.873], [1.554, 6.223, -7.861], [3.077, 3.541, -7.848], [-6.146, 3.557, -7.855], [-1.535, 4.446, -7.271], [-0.002, 1.785, -7.26], [1.53, 4.436, -7.259], [4.622, 4.436, -7.251], [0.008, 7.107, -7.242], [-3.062, 1.777, -7.238], [-4.607, 4.433, -7.231], [-0.001, 1.782, -5.356], [1.534, 4.437, -5.356], [-4.61, 4.436, -5.344], [4.619, 4.439, -5.352], [-3.07, 1.777, -5.348], [-1.534, 4.442, -5.36], [0.002, 7.105, -5.35], [-6.153, 3.554, -4.723], [3.077, 3.553, -4.726], [-3.07, 3.553, -4.722], [-1.535, 6.215, -4.724], [-1.533, 0.887, -4.723], [-0.001, 3.554, -4.724], [1.54, 6.215, -4.725], [-6.152, 3.552, -2.832], [3.076, 3.552, -2.832], [-3.076, 3.552, -2.832], [-1.538, 6.215, -2.832], [-1.538, 0.888, -2.832], [0.0, 3.552, -2.832], [1.538, 6.215, -2.832], [-4.614, 2.664, -2.209], [-3.076, 5.327, -2.209], [-1.538, 2.664, -2.209], [0.0, 5.327, -2.209], [0.0, 0.0, -2.209], [1.538, 2.664, -2.209], [3.076, 5.327, -2.209], [-4.614, 2.664, -0.315], [-3.076, 5.327, -0.315], [-1.538, 2.664, -0.315], [0.0, 5.327, -0.315], [0.0, 0.0, -0.315], [1.538, 2.664, -0.315], [3.076, 5.327, -0.315], [-6.152, 3.552, 0.315], [3.076, 3.552, 0.315], [-3.076, 3.552, 0.315], [-1.538, 6.215, 0.315], [-1.538, 0.888, 0.315], [0.0, 3.552, 0.315], [1.538, 6.215, 0.315], [-6.152, 3.552, 2.203], [3.076, 3.552, 2.203], [-3.076, 3.552, 2.203], [-1.538, 6.215, 2.203], [-1.538, 0.888, 2.203], [0.0, 3.552, 2.203], [1.538, 6.215, 2.203], [0.0, 1.776, 2.826], [1.538, 4.44, 2.826], [-4.614, 4.44, 2.826], [4.614, 4.44, 2.826], [-3.076, 1.776, 2.826], [-1.538, 4.44, 2.826], [0.0, 7.103, 2.826], [-0.012, 1.776, 4.726], [1.538, 4.428, 4.724], [-4.602, 4.444, 4.726], [4.603, 4.446, 4.73], [-3.073, 1.784, 4.729], [-1.534, 4.432, 4.726], [-0.0, 7.104, 4.705], [-6.152, 3.56, 5.305], [3.073, 3.549, 5.377], [-3.065, 3.557, 5.385], [-1.542, 6.215, 5.311], [-1.553, 0.892, 5.39], [0.004, 3.541, 5.376], [1.54, 6.209, 5.315], [-6.157, 3.572, 7.166], [-1.544, 6.217, 7.176], [1.531, 6.209, 7.183], [0.017, 3.54, 7.29], [3.074, 3.539, 7.288], [-3.061, 3.572, 7.31], [-1.558, 0.892, 7.316], [-4.633, 2.652, 7.764], [-7.667, 2.665, 7.776], [-0.014, 5.346, 7.796], [-3.052, 5.363, 7.907], [3.027, 5.317, 7.926], [-1.523, 2.675, 7.962], [1.552, 2.629, 7.937], [-5.079, 2.696, 9.563], [-1.498, 7.755, 9.632], [0.129, 5.557, 9.663], [2.528, 5.127, 9.782], [-2.824, 5.764, 9.78], [-1.315, 2.771, 9.87], [1.758, 2.233, 9.878], [-3.31, 1.933, 10.797], [-1.317, 4.706, 11.159], [-0.003, 1.371, 11.209], [3.149, 3.537, 11.245], [-5.802, 3.066, 12.72], [4.576, 5.127, 12.759], [-0.32, 3.138, 12.934], [-0.39, 6.225, 13.266], [1.924, 3.535, 13.55], [-3.065, 1.273, 13.911], [-3.026, 4.55, 14.12], [-1.52, 2.771, 15.046], [-2.224, 6.774, 14.886], [-5.355, 4.147, 14.917], [0.053, 1.006, 15.497], [-4.906, 2.116, 16.314], [0.068, 4.197, 16.327], [3.445, 4.714, 16.216], [-2.766, 2.621, 17.17], [-1.46, 5.822, 17.04], [2.794, 2.603, 17.064], [0.04, 1.029, 17.948], [0.015, 7.246, 18.463], [0.829, 3.27, 18.472], [3.872, 5.842, 18.396], [1.572, 5.485, 19.232], [4.427, 3.702, 19.454], [-4.711, 3.144, 20.107], [-1.22, 3.758, 19.86]]}}, {"contact_face": "(02-21)", "contact_strains_percent": [-3.5, -5.0], "area_angstrom2": 57.4, "formula": "C56Rh13Se28Si63", "electron_barrier_eV": 1.42, "hole_barrier_eV": 1.71, "interface_energy_J_per_m2": 1.4, "rough_electron_barrier_at_the_opposite_face_eV": 1.0, "k_mesh": [4, 4, 1], "largest_force_eV_per_angstrom": 0.062, "relaxation_settled": true, "thickest_mixed_layer_angstrom": 0.0, "contact_atoms": 41, "contact_atoms_over_3.6_angstrom_from_the_semiconductors": 28, "structure_from_the_learned_potential": {"lattice_angstrom": [[-7.689, -2.664, 0.0], [-1.538, -7.991, 0.0], [-1.446, -1.611, 36.607]], "species": ["Se", "Rh", "Se", "Se", "Rh", "Se", "Se", "Se", "Rh", "Se", "Rh", "Se", "Si", "Si", "Si", "Si", "Si", "Si", "Si", "C", "C", "C", "C", "C", "C", "C", "Si", "Si", "Si", "Si", "Si", "Si", "Si", "C", "C", "C", "C", "C", "C", "C", "Si", "Si", "Si", "Si", "Si", "Si", "Si", "C", "C", "C", "C", "C", "C", "C", "Si", "Si", "Si", "Si", "Si", "Si", "Si", "C", "C", "C", "C", "C", "C", "C", "Si", "Si", "Si", "Si", "Si", "Si", "Si", "C", "C", "C", "C", "C", "C", "C", "Si", "Si", "Si", "Si", "Si", "Si", "Si", "C", "C", "C", "C", "C", "C", "C", "Si", "Si", "Si", "Si", "Si", "Si", "Si", "C", "C", "C", "C", "C", "C", "C", "Si", "Si", "Si", "Si", "Si", "Si", "Si", "C", "C", "C", "C", "C", "C", "C", "Si", "Si", "Si", "Si", "Si", "Si", "Si", "Se", "Rh", "Rh", "Rh", "Se", "Se", "Se", "Se", "Se", "Se", "Se", "Rh", "Rh", "Rh", "Se", "Se", "Se", "Se", "Se", "Se", "Se", "Se", "Rh", "Rh", "Rh", "Se", "Se", "Se", "Se"], "cartesian_positions_angstrom": [[-3.964, -2.865, -18.373], [-6.315, -2.312, -18.104], [-2.793, -2.029, -15.495], [-7.08, -5.154, -15.396], [-1.08, -1.041, -14.19], [-4.565, -8.237, -12.755], [-3.875, -4.845, -12.728], [-7.58, -8.176, -12.661], [-4.658, -2.227, -12.638], [-1.205, -2.93, -12.647], [-6.405, -5.546, -12.62], [-6.88, -3.172, -12.607], [-3.161, -5.258, -10.47], [-4.582, -8.024, -10.415], [-4.609, -2.626, -10.401], [-6.165, -5.348, -10.386], [-7.682, -8.012, -10.371], [-7.624, -2.694, -10.347], [-1.511, -2.637, -10.348], [-3.052, -7.077, -9.89], [-1.56, -4.44, -9.833], [-6.126, -7.139, -9.771], [-3.051, -1.778, -9.753], [-4.65, -4.409, -9.743], [-7.687, -9.759, -9.718], [-7.687, -4.44, -9.707], [-3.071, -7.09, -7.909], [-1.548, -4.441, -7.891], [-6.142, -7.114, -7.87], [-4.623, -4.427, -7.865], [-3.07, -1.773, -7.858], [-7.687, -9.767, -7.838], [-7.687, -4.436, -7.834], [-4.608, -6.213, -7.274], [-1.544, -6.209, -7.266], [-7.691, -6.226, -7.266], [-1.538, -0.87, -7.26], [-3.073, -3.55, -7.257], [-6.146, -8.881, -7.244], [-6.154, -3.548, -7.228], [-3.073, -3.551, -5.352], [-1.539, -0.878, -5.352], [-1.543, -6.211, -5.354], [-7.691, -6.22, -5.355], [-6.151, -3.55, -5.338], [-6.15, -8.877, -5.345], [-4.61, -6.214, -5.359], [-1.538, -4.439, -4.725], [-7.693, -4.441, -4.727], [-7.692, -9.763, -4.724], [-6.149, -7.1, -4.728], [-4.611, -4.44, -4.725], [-3.073, -1.774, -4.725], [-3.076, -7.099, -4.724], [-1.538, -4.44, -2.832], [-7.69, -4.44, -2.832], [-7.69, -9.767, -2.832], [-6.152, -7.103, -2.832], [-4.614, -4.44, -2.832], [-3.076, -1.776, -2.832], [-3.076, -7.103, -2.832], [-7.69, -7.991, -2.209], [-6.152, -5.327, -2.209], [-4.614, -2.664, -2.209], [-4.614, -7.991, -2.209], [-3.076, -5.327, -2.209], [-1.538, -2.664, -2.209], [0.0, 0.0, -2.209], [-7.69, -7.991, -0.315], [-6.152, -5.327, -0.315], [-4.614, -2.664, -0.315], [-4.614, -7.991, -0.315], [-3.076, -5.327, -0.315], [-1.538, -2.664, -0.315], [0.0, 0.0, -0.315], [-1.538, -4.44, 0.315], [-7.69, -4.44, 0.315], [-7.69, -9.767, 0.315], [-6.152, -7.103, 0.315], [-4.614, -4.44, 0.315], [-3.076, -1.776, 0.315], [-3.076, -7.103, 0.315], [-1.538, -4.44, 2.203], [-7.69, -4.44, 2.203], [-7.69, -9.767, 2.203], [-6.152, -7.103, 2.203], [-4.614, -4.44, 2.203], [-3.076, -1.776, 2.203], [-3.076, -7.103, 2.203], [-3.076, -3.552, 2.826], [-1.538, -0.888, 2.826], [-1.538, -6.215, 2.826], [-7.69, -6.215, 2.826], [-6.152, -3.552, 2.826], [-6.152, -8.879, 2.826], [-4.614, -6.215, 2.826], [-3.086, -3.546, 4.712], [-1.548, -0.891, 4.723], [-1.537, -6.232, 4.716], [-7.676, -6.212, 4.719], [-6.151, -3.55, 4.715], [-6.154, -8.875, 4.731], [-4.61, -6.217, 4.73], [-1.537, -4.445, 5.284], [-7.689, -4.427, 5.347], [-7.684, -9.778, 5.368], [-6.137, -7.101, 5.389], [-4.622, -4.437, 5.357], [-3.09, -1.773, 5.371], [-3.077, -7.117, 5.37], [-1.546, -4.442, 7.129], [-7.707, -4.417, 7.231], [-4.626, -4.433, 7.251], [-7.673, -9.78, 7.269], [-3.072, -7.118, 7.273], [-3.096, -1.786, 7.275], [-6.132, -7.102, 7.303], [-1.553, -2.689, 7.766], [-3.066, -5.333, 7.782], [-7.7, -7.976, 7.791], [-6.175, -5.313, 7.894], [-9.223, -10.632, 7.939], [-4.609, -2.68, 7.953], [-4.59, -8.018, 7.983], [-1.356, -2.973, 9.605], [-8.127, -7.997, 9.605], [-3.071, -5.036, 9.632], [-6.696, -5.155, 9.705], [-9.057, -10.203, 9.84], [-4.402, -3.046, 9.87], [-4.328, -8.161, 9.918], [-6.315, -7.172, 10.846], [-3.069, -6.682, 11.152], [-2.697, -2.113, 11.214], [-6.286, -3.515, 11.219], [-2.973, -4.531, 12.615], [-0.559, -1.768, 12.699], [-5.563, -9.093, 13.152], [-5.618, -2.751, 13.49], [-8.488, -7.704, 13.52], [-2.848, -7.688, 13.752], [-5.577, -6.33, 14.479], [-8.655, -9.619, 15.092], [-4.642, -8.48, 15.351], [-7.927, -5.759, 14.78], [-2.368, -2.765, 15.735], [-6.587, -9.205, 16.672], [-7.27, -3.814, 16.105], [-2.374, -5.918, 16.841], [-3.665, -7.762, 17.665], [-4.731, -4.528, 15.788], [-7.143, -7.159, 17.756], [-2.088, -2.842, 18.292], [-5.207, -6.621, 19.264], [-1.45, -5.134, 18.988], [-4.408, -2.424, 19.04], [-8.309, -9.998, 19.726], [-3.306, -5.815, 20.538], [-5.29, -8.674, 20.669], [-6.91, -5.192, 20.618]]}, "structure_relaxed_in_r2scan": {"lattice_angstrom": [[-7.689, -2.664, 0.0], [-1.538, -7.991, 0.0], [-1.495, -1.389, 36.495]], "species": ["Se", "Rh", "Se", "Se", "Rh", "Se", "Se", "Se", "Rh", "Se", "Rh", "Se", "Si", "Si", "Si", "Si", "Si", "Si", "Si", "C", "C", "C", "C", "C", "C", "C", "Si", "Si", "Si", "Si", "Si", "Si", "Si", "C", "C", "C", "C", "C", "C", "C", "Si", "Si", "Si", "Si", "Si", "Si", "Si", "C", "C", "C", "C", "C", "C", "C", "Si", "Si", "Si", "Si", "Si", "Si", "Si", "C", "C", "C", "C", "C", "C", "C", "Si", "Si", "Si", "Si", "Si", "Si", "Si", "C", "C", "C", "C", "C", "C", "C", "Si", "Si", "Si", "Si", "Si", "Si", "Si", "C", "C", "C", "C", "C", "C", "C", "Si", "Si", "Si", "Si", "Si", "Si", "Si", "C", "C", "C", "C", "C", "C", "C", "Si", "Si", "Si", "Si", "Si", "Si", "Si", "C", "C", "C", "C", "C", "C", "C", "Si", "Si", "Si", "Si", "Si", "Si", "Si", "Se", "Rh", "Rh", "Rh", "Se", "Se", "Se", "Se", "Se", "Se", "Se", "Rh", "Rh", "Rh", "Se", "Se", "Se", "Se", "Se", "Se", "Se", "Se", "Rh", "Rh", "Rh", "Se", "Se", "Se", "Se"], "cartesian_positions_angstrom": [[-3.616, -2.826, -18.788], [-7.059, -2.164, -17.647], [-2.917, -1.944, -15.441], [-7.064, -5.137, -15.303], [-1.118, -1.032, -14.153], [-4.631, -8.198, -12.777], [-3.828, -4.8, -12.721], [-7.737, -8.328, -12.666], [-4.681, -2.247, -12.666], [-1.124, -2.968, -12.627], [-6.312, -5.448, -12.652], [-6.923, -3.135, -12.594], [-3.151, -5.256, -10.458], [-4.587, -8.024, -10.434], [-4.609, -2.632, -10.421], [-6.152, -5.34, -10.403], [-7.693, -8.03, -10.383], [-7.626, -2.69, -10.327], [-1.495, -2.654, -10.348], [-3.055, -7.08, -9.885], [-1.55, -4.446, -9.813], [-6.135, -7.142, -9.794], [-3.043, -1.781, -9.769], [-4.642, -4.41, -9.727], [-7.679, -9.768, -9.703], [-7.678, -4.442, -9.702], [-3.069, -7.093, -7.911], [-1.545, -4.446, -7.89], [-6.141, -7.119, -7.888], [-4.622, -4.426, -7.865], [-3.065, -1.778, -7.872], [-7.683, -9.771, -7.839], [-7.683, -4.44, -7.838], [-4.608, -6.216, -7.271], [-1.542, -6.214, -7.255], [-7.687, -6.23, -7.262], [-1.536, -0.874, -7.254], [-3.07, -3.552, -7.25], [-6.141, -8.884, -7.242], [-6.152, -3.551, -7.217], [-3.071, -3.551, -5.354], [-1.538, -0.881, -5.354], [-1.542, -6.214, -5.354], [-7.688, -6.223, -5.357], [-6.15, -3.553, -5.338], [-6.147, -8.88, -5.349], [-4.609, -6.218, -5.362], [-1.536, -4.441, -4.723], [-7.692, -4.443, -4.725], [-7.69, -9.764, -4.721], [-6.148, -7.103, -4.726], [-4.609, -4.442, -4.723], [-3.072, -1.776, -4.722], [-3.076, -7.102, -4.722], [-1.538, -4.44, -2.832], [-7.69, -4.44, -2.832], [-7.69, -9.767, -2.832], [-6.152, -7.103, -2.832], [-4.614, -4.44, -2.832], [-3.076, -1.776, -2.832], [-3.076, -7.103, -2.832], [-7.69, -7.991, -2.209], [-6.152, -5.327, -2.209], [-4.614, -2.664, -2.209], [-4.614, -7.991, -2.209], [-3.076, -5.327, -2.209], [-1.538, -2.664, -2.209], [0.0, 0.0, -2.209], [-7.69, -7.991, -0.315], [-6.152, -5.327, -0.315], [-4.614, -2.664, -0.315], [-4.614, -7.991, -0.315], [-3.076, -5.327, -0.315], [-1.538, -2.664, -0.315], [0.0, 0.0, -0.315], [-1.538, -4.44, 0.315], [-7.69, -4.44, 0.315], [-7.69, -9.767, 0.315], [-6.152, -7.103, 0.315], [-4.614, -4.44, 0.315], [-3.076, -1.776, 0.315], [-3.076, -7.103, 0.315], [-1.538, -4.44, 2.203], [-7.69, -4.44, 2.203], [-7.69, -9.767, 2.203], [-6.152, -7.103, 2.203], [-4.614, -4.44, 2.203], [-3.076, -1.776, 2.203], [-3.076, -7.103, 2.203], [-3.076, -3.552, 2.826], [-1.538, -0.888, 2.826], [-1.538, -6.215, 2.826], [-7.69, -6.215, 2.826], [-6.152, -3.552, 2.826], [-6.152, -8.879, 2.826], [-4.614, -6.215, 2.826], [-3.083, -3.554, 4.715], [-1.544, -0.899, 4.726], [-1.533, -6.241, 4.719], [-7.672, -6.22, 4.722], [-6.146, -3.558, 4.715], [-6.146, -8.883, 4.732], [-4.606, -6.225, 4.732], [-1.536, -4.454, 5.283], [-7.683, -4.436, 5.345], [-7.676, -9.787, 5.361], [-6.131, -7.111, 5.387], [-4.619, -4.446, 5.355], [-3.083, -1.784, 5.37], [-3.073, -7.126, 5.369], [-1.537, -4.455, 7.126], [-7.691, -4.437, 7.23], [-4.624, -4.443, 7.25], [-7.662, -9.798, 7.263], [-3.067, -7.135, 7.276], [-3.083, -1.802, 7.281], [-6.126, -7.12, 7.308], [-1.535, -2.706, 7.762], [-3.064, -5.341, 7.781], [-7.698, -7.996, 7.776], [-6.166, -5.332, 7.896], [-9.209, -10.65, 7.923], [-4.597, -2.698, 7.952], [-4.583, -8.036, 7.984], [-1.324, -2.975, 9.598], [-8.127, -8.022, 9.584], [-3.12, -5.096, 9.632], [-6.657, -5.178, 9.728], [-9.031, -10.247, 9.822], [-4.42, -3.064, 9.891], [-4.319, -8.214, 9.928], [-6.329, -7.224, 10.861], [-3.004, -6.734, 11.15], [-2.671, -2.188, 11.216], [-6.297, -3.543, 11.234], [-2.725, -4.577, 12.503], [-0.522, -1.829, 12.892], [-5.51, -9.226, 13.176], [-5.728, -2.715, 13.498], [-8.446, -7.685, 13.833], [-2.802, -7.756, 13.882], [-5.682, -6.37, 14.334], [-8.622, -9.696, 15.312], [-4.696, -8.421, 15.356], [-7.858, -5.758, 15.258], [-2.414, -2.664, 15.871], [-6.663, -9.057, 16.71], [-7.278, -3.783, 16.685], [-2.328, -5.774, 16.86], [-3.905, -7.459, 17.532], [-4.277, -4.688, 15.039], [-7.334, -6.931, 17.599], [-2.368, -2.684, 18.326], [-5.46, -6.192, 18.973], [-1.598, -4.936, 19.001], [-4.678, -2.195, 18.923], [-8.516, -9.772, 19.795], [-3.58, -5.524, 20.43], [-4.271, -8.568, 20.595], [-7.077, -4.904, 20.349]]}}], "notes_on_the_results": {"notes": ["the search could add or remove atoms at the chemical potentials given, as if from a reservoir, and the interface energy includes what that gained; had the two crystals been their only source, with pure elements left over, the same cells would give 1.90 J/m², or less if those elements reacted in turn"]}, "run_times": ["structure search with the learned potential PET-MAD, 4 runs (159 to 174 atoms): 741 to 852 s each on 16 vCPUs (AMD EPYC, Intel Xeon).", "r²SCAN relaxation in our DFT code, 4 runs (159 to 174 atoms): 117 to 280 s each on 16 vCPUs (AMD EPYC).", "r²SCAN single point in our DFT code (172 atoms): 792 s on 16 vCPUs (AMD EPYC).", "r²SCAN single point in our DFT code, 3 runs (159 to 174 atoms): 177 to 228 s each on 16 vCPUs (AMD EPYC)."]}